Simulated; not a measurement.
{"formula": "K2PbI4", "space_group": "Cmmm", "property": "refractive index and optical absorption", "method": {"name": "r²SCAN with spin–orbit coupling, by independent particles, with the shift that would give HSE06's gap without the coupling, and without excitons, local fields or phonons", "program": "dft", "known_error": "In our tests it missed 15 measured gaps of compounds of Tl, Pb or Bi by 0.4 eV on average, mostly too low, and eight refractive indices were 4% too high."}, "notes": ["Each transition is smeared by 0.1 eV, which limits how well an onset is placed.", "If this is a halide perovskite, its gap with the coupling is far too narrow: in our tests by 0.5 eV with germanium, and in static cubic cells by 1.1 to 2.1 with tin and 1.5 with lead.", "The remaining notes are on the crystal's structure and ground state.", "Without spin–orbit coupling, the gap in r²SCAN+rVV10 of a halide of Tl or Pb is typically about 10% too narrow.", "With spin–orbit coupling a gap in r²SCAN+rVV10 is usually too narrow, so it needn't be nearer the real one than the gap without."], "structure": {"cell": {"a": 10.011, "b": 13.848, "c": 4.739}, "sites": [["K", "4e", 0.25, 0.25, 0], ["Pb", "2c", 0.5, 0, 0.5], ["I", "4g", 0.2752, 0, 0], ["I", "4j", 0, 0.2656, 0.5]], "relaxed_in": "r²SCAN+rVV10", "starting_structure": "a calculated one from the Alexandria database"}, "values": {"refractive_index_at_long_wavelengths": 1.99, "electronic_permittivity": 3.98, "refractive_index_at_589_nm": 2.13, "refractive_index_at_589_nm_by_polarisation": {"along a": 2.08, "along b": 2.12, "along c": 2.19}, "birefringence_at_long_wavelengths": 0.068, "birefringence_at_589_nm": 0.109, "abbe_number": 8.4, "onset_of_direct_absorption_at_1_per_μm_eV": 3.18, "onset_above_band_gap_eV": 0.18, "onset_of_direct_absorption_at_10_per_μm_eV": 3.2, "direct_absorption_at_589_nm_per_μm": 0, "efficiency_of_an_ideal_solar_cell_0.5_μm_thick_by_direct_absorption_percent": 2.7}, "ground_state": {"method": "r²SCAN+rVV10", "program": "dft", "energy_above_hull_meV_per_atom": 18, "magnetic_order": "none"}, "notes_on_the_results": {"notes": ["Every transition is moved up by 0.36 eV, which without the coupling would make the least direct gap 3.89 eV, as in HSE06. The coupling narrows r²SCAN's least direct gap by 0.70 eV, to 2.82 eV, which the shift makes 3.18 eV. It narrows r²SCAN's band gap by 0.67 eV, and the same change turns the 3.68 eV in HSE06 into 3.01 eV.", "All polarisations reach 1 per μm together, at 3.18 eV.", "Up to 10 eV, the mean ε₂, smoothed by 0.1 eV, has peaks of 3.8 at 3.8 eV, 4.3 at 5.4 eV, 4.1 at 7.8 eV and 4.0 at 8.9 eV.", "Sunlight (AM1.5G) offers 1.8 mA/cm² above the band gap of 3.01 eV, of which a film 500 nm thick on a mirror, with no reflection at its front, absorbs 1.1 by direct transitions. With only the radiative loss of a perfect absorber with that gap, a film's efficiency would be 2.7%.", "Without the coupling, by the same functional and shift, absorption would reach 1 per μm at 3.89 eV, which is 0.21 eV above its band gap of 3.68 eV; the spread between polarisations would be 0.29 eV; the index at 589 nm would be 2.04; the Abbe number would be 13.8; a film's efficiency would be 0.1%.", "The remaining notes are on the crystal's structure and ground state.", "Another structure of this formula, one built by analogy with a form of Rb₂PbI₄, in space group Pbam, lies 16 meV per atom below the crystal."]}, "run_times": {"this_property": ["r²SCAN single point, 2 runs (7 atoms): 12 s (32 k-points) and 17 s (120 k-points) on 4 vCPUs (Intel Xeon).", "r²SCAN single point with band energies, 2 runs (7 atoms, 32 k-points): 23 s (bands at 47 k-points) and 25 s (bands at 59 k-points) on 4 vCPUs (Intel Xeon).", "HSE06 single point with band energies (7 atoms, 16 k-points, bands at 1 k-point): 14 s on 16 vCPUs (Intel Xeon).", "r²SCAN+SOC single point with band energies (7 atoms, 32 k-points, with a search for the band edges over many further k-points): 19 s on 16 vCPUs (Intel Xeon).", "r²SCAN+SOC single point with independent-particle optics (7 atoms, 105 k-points, 2,835-point k-mesh for the optics, 208 bands): 12 min on 16 vCPUs (Intel Xeon).", "r²SCAN single point with independent-particle optics (7 atoms, 105 k-points, 2,835-point k-mesh for the optics, 104 bands): 72 s on 16 vCPUs (Intel Xeon).", "r²SCAN single point with independent-particle optics (7 atoms, 54 k-points, 104 bands, k·p interpolation between the k-points): 71 s on 4 vCPUs (Intel Xeon).", "Together these used 3.8 vCPU-hours."]}}